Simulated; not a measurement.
{"formula": "Cs4PbCl6", "space_group": "R-3c", "property": "lattice thermal conductivity", "of": {"temperature_K": 600}, "method": {"name": "the phonons' Boltzmann equation with three-phonon, four-phonon and isotope scattering, and wave-like tunnelling between branches, on forces from r²SCAN+rVV10", "program": "The DFT code, phono3py 4.13 and FourPhonon 1.3, with our own scripts for the force constants", "known_error": "In our tests near 300 K, some in PBEsol, crystals that were too anharmonic for this method or had imaginary modes came out at 0.3 to 4 times the measured value."}, "notes": ["The crystal is taken as perfectly ordered, and any mixing of its elements on one kind of site, as in a solid solution, would usually lower the conductivity, and greatly if their masses differ widely.", "An element's sites are numbered in the order in which the structure lists them.", "Wavevectors q are in the reciprocal axes of the conventional cell.", "The vibrations are calculated without spin–orbit coupling, which can shift them with such heavy atoms.", "The remaining notes are on the crystal's structure and ground state.", "Without spin–orbit coupling, the gap in r²SCAN+rVV10 of a halide of Tl or Pb is typically about 10% too narrow.", "With spin–orbit coupling a gap in r²SCAN+rVV10 is usually too narrow, so it needn't be nearer the real one than the gap without."], "caution": "Some of these results are doubtful; see the notes after them.", "values": {"conductivity_W_per_m_K": null}, "structure": {"cell": {"a": 13.037, "c": 16.576}, "sites": [["Cs", "6a", 0, 0, 0.25], ["Cs", "18e", 0.3738, 0, 0.25], ["Pb", "6b", 0, 0, 0], ["Cl", "36f", 0.0278, 0.1928, 0.3986]], "relaxed_in": "r²SCAN+rVV10", "starting_structure": "a calculated one from the Materials Project"}, "ground_state": {"method": "r²SCAN+rVV10", "program": "dft", "energy_above_hull_meV_per_atom": 0, "magnetic_order": "none"}, "notes_on_the_results": {"notes": ["The conductivity isn't settled, since in displacements as large as thermal motion's at 600 K the cubic forces are 48.3% of the harmonic ones, and we trust force constants of the lattice at rest only up to 30%. The fitted force constants give no imaginary phonon.", "Its phonons' widths are on average 22.0% of their frequencies, counting none as over 100%, where we trust this perturbation theory only up to 8%. Without four-phonon scattering, whose calculated rates are unsure once they are so high, the mean width would be 12.7%. The solution itself came to 0.24 W/(m K), as a mean over directions. That and the figures below may be far off, and count as no values. In our tests, crystals that were too anharmonic mostly came out at 0.4 to 0.9 times their measured conductivities, but CuI at 4 times. The force constants were fitted to the forces in 64 randomly displaced supercells, with Born charges found by perturbation theory with r²SCAN.", "By direction, the solution came to 0.22 W/(m K) in the plane of a and b, and 0.29 along c.", "The heat capacity is 1.11 MJ/(m³ K). In displacements as large as classical thermal motion's, the cubic forces are 48% of the harmonic ones. The strongest bonds set that figure, which says little of a loosely held atom. Over all the modes, most of which carry little heat, the phonons' widths are on average 22.0% of their frequencies, and would be 12.7% without four-phonon scattering. Four-phonon collisions make 20% of the scattering of those that carry the heat.", "Half of the heat is carried by phonons below 20 cm⁻¹, and nine tenths below 55, in a spectrum that reaches 200. Half is carried by free paths of over 3.5 nm, in modes that hold 0.75% of the heat capacity. Half is carried by phonons that are faster than 1.3 km/s, and half by those that live longer than 2.7 ps. These medians follow whichever modes still carry the heat, so more scattering can raise them.", "By frequency, in steps of 20 cm⁻¹ from zero, the shares of the heat are 50, 33, 8, 2, 0, 0 and 2%, with 3% above 140. By branch, counted from the lowest at each wavevector, the first 6 carry 20, 21, 23, 5, 9 and 3%, and the other 60 together 20%.", "These are the 8 modes with the largest shares of the heat on this mesh of 375 wavevectors, each with its number of equivalent wavevectors, its frequency, speed and lifetime, and their joint share: branch 3 at q = (1/5, 0, 0), ×6, 15 cm⁻¹, 2.4 km/s, 7.5 ps, 7.2%; branch 3 at q = (0, 0, 1/5), ×2, 12 cm⁻¹, 2.9 km/s, 14 ps, 4.3%; branch 2 at q = (1/5, 0, 0), ×6, 10 cm⁻¹, 1.6 km/s, 8.4 ps, 3.6%; branch 3 at q = (1/5, 0, 1/5), ×6, 19 cm⁻¹, 2.5 km/s, 3.9 ps, 3.3%; branch 3 at q = (0, 1/5, 1/5), ×6, 19 cm⁻¹, 2.5 km/s, 3.7 ps, 3.1%; branch 1 at q = (1/5, 0, 0), ×6, 8 cm⁻¹, 1.3 km/s, 7.9 ps, 2.3%; branch 1 at q = (1/5, 0, 1/5), ×6, 10 cm⁻¹, 1.4 km/s, 8.6 ps, 2.3%; branch 2 at q = (0, 1/5, 1/5), ×6, 10 cm⁻¹, 1.3 km/s, 9.7 ps, 2.2%. The modes nearest Γ also stand for the longer waves that the mesh misses, so their shares, and those of the lowest frequencies, depend on the mesh. The four-phonon rates are sampled at random, so the lifetime and share of a mode that is scattered mostly that way can be far off.", "It would be 11% higher without four-phonon scattering, the same with one isotope of each element, and the same by relaxation times. Tunnelling between modes gives 60% of it, or 0.15 W/(m K), which is left out of the shares of the heat above. Our own correction for the longest sound waves, which phono3py's mesh samples poorly, gives 5% of the conductivity. In grains of 100 nm, whose walls scatter every phonon, it is 0.24 W/(m K), or 100% as much. That includes 0.15 W/(m K) of tunnelling, which was calculated again with the walls' scattering added to the modes' widths. Of the heat in those grains, tunnelling aside, half is carried below 22 cm⁻¹ and nine tenths below 57, and the lowest three branches carry 61%. With tunnelling, the conductivity within such a grain is 0.22 W/(m K) along a, 0.22 along b and 0.28 along c. Tunnelling isn't calculated again for the mean values without four-phonon scattering and with one isotope of each element, but is held at 0.15 W/(m K).", "By the fitted force constants, the lowest optical mode at Γ is 23 cm⁻¹, with 83% of its kinetic energy on Cs (63% on Cs1 and 20% on Cs2) and 17% on Cl; and the lowest mode of the waves that double the cell, at q = (1/2, 0, 1/2), is 22 cm⁻¹, with 68% of its kinetic energy on Cs (37% on Cs2 and 31% on Cs1), 18% on Cl and 15% on Pb. Under 40 cm⁻¹ the fit can be off by tens of cm⁻¹, and can hide a weak instability. A mode can be low because its atoms are heavy, so these shares needn't show which atom is held most loosely.", "At 600 K its phonons are strongly damped. Heat then also shifts their frequencies, which is left out, and can change the value by a third or more.", "A separate calculation of its harmonic spectrum, by frozen waves, found no imaginary mode at its own wavevectors."]}, "run_times": {"this_property": ["Drawing of randomly displaced supercells: 2 s on 4 vCPUs (AMD EPYC).", "r²SCAN+rVV10 single point, 68 runs: from 10 s (66 atoms, 1 k-point) to 53 s (110 atoms, 4 k-points) on 16 vCPUs, summing to 21 min.", "r²SCAN DFPT permittivity and Born charges with their ground state (22 atoms, 3×3×3 k-mesh, further k-points of its own for the field's response): 20 s on 16 vCPUs (AMD EPYC).", "phono3py and FourPhonon, phonon Boltzmann transport with three-phonon scattering and randomly sampled four-phonon processes, after a fit of force constants to given forces (22 atoms, 375 three-phonon q-points): 5.2 min on 16 vCPUs (AMD EPYC).", "Together these used 7.1 vCPU-hours."]}}